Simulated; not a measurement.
{"formula": "Ba5(BO3)3F", "space_group": "Pnma", "property": "the gap in a hybrid whose share of exact exchange follows the crystal's screening", "method": {"name": "a dielectric-dependent hybrid, starting from the crystal as relaxed in r²SCAN", "program": "dft", "run_in": "DD-r²SCANH with spin–orbit coupling", "in_general": "DD-r²SCANH is r²SCAN with a share 1/ε∞ of exact exchange at every range. Elements beyond Ni bring spin–orbit coupling, except beside some lanthanides. Zero-point motion, narrowing wide gaps by up to 1 eV, is omitted. Allowing for both, over 39 solids (Riemelmoser et al., 2026, Nat. Commun. 17, 8323) its mean error was 0.1 eV for gaps under 4.5 eV and 0.4 above. HSE06 rivals it only below 2 eV. The DFT code gives the permittivity and the levels, and our own scripts find the band edges among them.", "caveats": ["This hybrid has no fitted number, but its authors chose r²SCAN as its base by agreement with measured band gaps, and this crystal may have been among those compared."]}, "notes": ["The DFT code calculated the crystal as relaxed in r²SCAN, with no atom moved, in the dielectric-dependent hybrid DD-r²SCANH, which here is r²SCAN with 32.9% exact exchange at every range."], "values": {"band_gap_by_DD-r²SCANH_in_eV": 7.37, "excess_of_the_least_direct_gap_over_the_band_gap_by_DD-r²SCANH_in_eV": 0, "electronic_permittivity_by_r²SCAN": 3.04}, "structure": {"cell": {"a": 7.634, "b": 14.835, "c": 10.304}, "sites": [["Ba", "4c", 0.2125, 0.25, 0.021], ["Ba", "8d", 0.0258, 0.6103, 0.2525], ["Ba", "8d", 0.2463, 0.1194, 0.3739], ["B", "4c", 0.2212, 0.25, 0.6145], ["B", "8d", 0.1986, 0.0403, 0.0602], ["O", "4c", 0.067, 0.25, 0.5452], ["O", "4c", 0.2194, 0.25, 0.7493], ["O", "4c", 0.3801, 0.25, 0.5507], ["O", "8d", 0.0919, 0.0892, 0.1429], ["O", "8d", 0.2211, 0.0374, 0.6048], ["O", "8d", 0.2252, 0.0681, 0.9332], ["F", "4c", 0.3958, 0.25, 0.2356]], "relaxed_in": "r²SCAN", "starting_structure": "a measured one from the Crystallography Open Database"}, "notes_on_the_results": {"notes": ["That share is the inverse of the electronic permittivity, which by perturbation theory in r²SCAN is 3.04, the mean of the principal values 2.97, 3.05 and 3.09.", "Band gap in DD-r²SCANH, with spin–orbit coupling: 7.37 eV, direct, at Γ. Without the coupling the band gap is the same."]}, "run_times": {"this_calculation": ["r²SCAN DFPT permittivity and Born charges with their ground state (72 atoms, 12 k-points, further k-points of its own for the field's response): 64 s on 16 vCPUs (AMD EPYC).", "r²SCAN-based global hybrid single point with band energies (72 atoms, 4 k-points, bands at 6 k-points): 9.6 min on 32 vCPUs (Intel Xeon).", "r²SCAN+SOC single point with band energies (72 atoms, 8 k-points, with a search for the band edges over many further k-points): 2.4 min on 16 vCPUs (Intel Xeon).", "r²SCAN-based global hybrid+SOC single point (72 atoms, 4 k-points): 19 min on 32 vCPUs (AMD EPYC).", "Together these used 16 vCPU-hours."]}}